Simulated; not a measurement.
{"formula": "PbAuCl3", "space_group": "P2_1/c", "property": "orbital make-up of the electronic states", "method": {"name": "r²SCAN+rVV10, with Löwdin's projections of the states", "program": "our DFT code", "known_error": "In our tests on 61 crystals, our DFT code and VASP agreed within 0.05 eV on a centre and 1 point on a share nine times in ten, but another choice of orbitals often changes a share by 10 to 60% of itself, and typically moves a centre by 0.1 eV, or by 0.3 for an early metal's d and 0.7 for a metal's p."}, "notes": ["Our DFT code projects the states on free atoms' orbitals, made orthogonal by Löwdin's method, and our own script averages over energy, so counts and shares are approximate.", "A shell's centre is the mean energy of the middle 80% of its filled states, over all its element's atoms, and its marks are the means around their 10% and 90% points. Its count includes its share of the bonds, so a formally empty shell has one too.", "Energies are from the valence-band top, and states are counted down to −12 eV, or −17 for Pb 6s, Pb 6p and Cl 3p. A shell may have gaps between its marks, so its centre is a mean and needn't be a level. Weight in a distant band can pull a mark far out, and the centre too.", "The shares of the highest filled and the lowest empty state are means over any states that are degenerate with them. Those within 0.3 eV can differ, since a flatter band nearby can outweigh that state.", "The rest of the states lies in shells that aren't named, such as most elements' outer s, or in no orbital, as between the atoms. Most metals' empty p shells aren't projected on, so their neighbours' counts and shares take in part of that weight.", "These states are calculated without spin–orbit coupling, which would split Au 5d and Pb 6p.", "The remaining notes are on the crystal's structure and ground state.", "In our tests on compounds of Rh, Ir, Pd, Pt or Au with oxygen or a halogen, the gap in r²SCAN+rVV10 was typically 30 to 50% narrower than HSE06's, which may itself be too wide.", "With spin–orbit coupling a gap in r²SCAN+rVV10 is usually too narrow, so it needn't be nearer the real one than the gap without."], "caution": "The crystal's structure or ground state is in some doubt; see the notes after the results.", "structure": {"cell": {"a": 6.68, "b": 8.351, "c": 11.049, "beta": 124.58}, "sites": [["Pb", "4e", 0.1699, 0.0941, 0.2271], ["Au", "4e", 0.3534, 0.6289, 0.3621], ["Cl", "4e", 0.086, 0.172, 0.9438], ["Cl", "4e", 0.2768, 0.6491, 0.9529], ["Cl", "4e", 0.5818, 0.5763, 0.7504]], "relaxed_in": "r²SCAN+rVV10", "starting_structure": "a calculated one from the Alexandria database"}, "values": {"filled_shells": {"Pb 6s": {"electrons_per_atom": 2.0, "centre_eV": -6.58, "lower_mark_eV": -7.8, "upper_mark_eV": -1.4}, "Pb 6p": {"electrons_per_atom": 1.3, "centre_eV": null, "lower_mark_eV": null, "upper_mark_eV": -1.3}, "Au 5d": {"electrons_per_atom": 9.6, "centre_eV": -2.23, "lower_mark_eV": -4.4, "upper_mark_eV": -0.7}, "Cl 3p": {"electrons_per_atom": 5.4, "centre_eV": -2.49, "lower_mark_eV": -4.8, "upper_mark_eV": -0.7}}, "shares_within_0.3_eV_of_the_valence_band_top_percent": {"Cl 3p": 45, "Au 5d": 37, "Pb 6s": 3, "Pb 6p": 2, "the rest": 13}, "shares_within_0.3_eV_of_the_conduction_band_bottom_percent": {"Pb 6p": 59, "Cl 3p": 16, "Au 5d": 8, "the rest": 17}, "shares_of_the_highest_filled_state_percent": {"Cl 3p": 45, "Au 5d": 36, "Pb 6s": 4, "Pb 6p": 1, "the rest": 13}, "shares_of_the_lowest_empty_state_percent": {"Pb 6p": 60, "Cl 3p": 13, "Au 5d": 8, "the rest": 19}}, "ground_state": {"method": "r²SCAN+rVV10", "program": "our DFT code", "energy_above_hull_meV_per_atom": 46, "magnetic_order": "none"}, "notes_on_the_results": {"notes": ["Part of Pb 6p lies far down, among the s bands, which pull its lower mark down to −14.8 eV, and can pull its centre too, which comes out at −4.44 eV, so neither is given as a value.", "The remaining notes are on the crystal's structure and ground state.", "The crystal's relaxation moved far from the starting structure."]}, "run_times": {"this_property": ["Our DFT code, r²SCAN+rVV10 single point with density of states (20 atoms, 36 k-points, 378-point k-mesh for the density of states): 87 s on 16 vCPUs (Intel Xeon)."]}}